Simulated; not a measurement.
{"material": "amorphous Zn₅₂Al₂₅Ge₁₅In₈ oxide", "nominal_atomic_percent": {"Al": 10.8, "Ge": 6.48, "In": 3.46, "O": 56.8, "Zn": 22.46}, "how_its_cells_were_made": "The learned potential PET-MAD-S 1.6 cooled 6 melts of about 99 atoms (starting temperature 3100 to 3600 K) at 67 to 79 K/ps, with its pressure corrected to DFT's, to 45% of their starting temperature, and then to 300 K in a few ps. VASP, in r²SCAN+rVV10 without spin, then relaxed each glass's atoms and volume at 0 K. Springs kept the hot anions from pairing. So fast a quench leaves more disorder than a real glass has, and the composition may really crystallise or unmix.", "cell": "Number 4 of 6. One cell's values scatter about the glass's.", "atoms_in_the_cell": {"Al": 11, "Ge": 6, "In": 3, "O": 55, "Zn": 22}, "structure": {"method": "A learned potential's quench, last relaxed in r²SCAN+rVV10 by our DFT code.", "cubic_cell_side_angstrom": 10.711, "positions_angstrom": {"Al": [[3.33, 0.41, 5.55], [6.94, 0.24, 1.25], [2.98, 2.8, 1.33], [3.6, 9.68, 10.31], [4.05, 5.17, 1.94], [0.95, 2.36, 6.45], [10.25, 2.77, 9.97], [7.43, 2.88, 10.25], [1.07, 0.22, 8.58], [2.41, 2.93, 8.99], [4.9, 1.58, 10.19]], "Ge": [[9.57, 8.8, 3.87], [7.11, 5.54, 1.43], [10.01, 6.37, 2.12], [4.27, 9.87, 2.76], [4.17, 6.51, 9.75], [4.22, 5.48, 4.9]], "In": [[2.05, 5.52, 7.36], [5.99, 10.61, 7.53], [9.05, 10.32, 9.9]], "O": [[0.34, 5.45, 3.17], [5.92, 9.63, 2.15], [10.22, 3.0, 0.97], [5.72, 6.06, 2.35], [5.21, 6.15, 8.41], [2.12, 9.74, 9.36], [10.13, 8.1, 2.36], [4.77, 0.02, 9.43], [7.9, 10.44, 8.21], [3.28, 9.99, 1.32], [5.68, 8.71, 6.83], [1.16, 4.08, 6.14], [4.24, 3.75, 5.23], [3.34, 5.7, 3.44], [8.27, 6.51, 8.04], [1.93, 1.51, 5.21], [2.7, 9.59, 6.04], [4.36, 8.47, 3.84], [2.32, 4.45, 1.24], [6.69, 3.91, 6.87], [10.07, 8.54, 9.81], [0.71, 7.1, 7.43], [7.64, 9.55, 0.43], [4.04, 0.53, 3.88], [9.03, 5.1, 5.84], [3.36, 4.11, 8.21], [0.91, 3.75, 9.4], [4.52, 5.35, 0.25], [8.77, 3.48, 9.27], [7.41, 0.87, 5.8], [4.53, 8.15, 10.34], [7.6, 1.02, 2.71], [8.39, 5.85, 2.61], [9.94, 2.11, 6.5], [1.84, 1.68, 7.88], [7.0, 3.21, 4.21], [7.28, 6.65, 0.1], [10.62, 1.05, 9.64], [5.92, 2.72, 9.37], [4.36, 3.39, 2.28], [4.64, 1.1, 6.5], [8.04, 1.36, 0.16], [9.98, 10.49, 3.96], [3.36, 6.47, 6.08], [7.8, 8.69, 4.04], [5.53, 1.32, 1.06], [2.4, 6.54, 9.45], [1.93, 2.12, 2.57], [5.85, 6.24, 5.09], [3.23, 2.2, 10.4], [10.28, 7.97, 5.22], [10.1, 2.74, 3.75], [0.11, 10.17, 7.35], [10.29, 6.03, 0.42], [7.16, 3.83, 1.05]], "Zn": [[3.25, 2.67, 3.99], [5.86, 2.48, 5.76], [5.28, 4.18, 8.11], [6.16, 2.64, 2.54], [6.27, 8.29, 0.54], [9.14, 0.38, 6.9], [1.04, 8.08, 9.12], [9.61, 6.84, 6.65], [7.42, 10.56, 4.22], [8.62, 2.38, 5.04], [0.61, 1.12, 3.71], [4.09, 8.28, 5.82], [8.41, 4.42, 7.63], [6.57, 7.22, 7.53], [0.98, 8.81, 6.26], [0.67, 3.74, 2.3], [1.28, 5.31, 10.59], [6.15, 7.63, 3.65], [9.0, 2.15, 2.11], [7.23, 4.91, 5.11], [8.95, 7.02, 9.85], [10.53, 4.54, 4.8]]}}, "density": {"method": "The volume that VASP's r²SCAN+rVV10 gave after the learned potential's quench.", "known_error": "It was 4% from the measured density (root mean square) in 45 oxide glasses and dense films.", "g_per_cm3": 4.59}, "thermal_conductivity": {"method": "Calculated by the harmonic theory of Allen and Feldman, in r²SCAN+rVV10 without spin, by our plane-wave PAW DFT code. That relaxed the cell's atoms again at its volume, to 0.003 eV/Å, and found its force constants by perturbation theory, at 500 eV and Γ. They were interpolated to 4×4×4 wavevectors, with the long-ranged forces of the Born charges. A mode's diffusivity sums its couplings to the others by the heat flux, and we gave that sum's delta function a Gaussian's standard deviation of 1.1 meV, which is four spacings of the lower half of the modes. The modes have Bose–Einstein statistics, and the structure is frozen at every temperature. Anharmonicity, the long free paths of sound waves, any electrons' heat and a film's interfaces are left out.", "known_error": "It usually reads low, and it failed its check on films. For about 55 bulk oxide glasses at room temperature, it gave a median 0.8 of the measured value, and 0.65 to 1.1 for eight in ten. About a quarter of those were measured as diffusivities, which we multiplied by our own heat capacities. For 19 oxide and nitride films the median was 0.8 too, but that range was 0.5 to 1.6, and it predicted the changes between one laboratory's films no better than assuming none. In–Zn and In–Ga–Zn oxides read 0.45 to 0.75, and no oxide of Hf or Zr could be checked. Other temperatures are nearly unchecked, and the cold values can be much lower still, as Si₃N₄'s was at 100 K.", "at_300_k_w_per_m_k": 0.758, "along_x_y_and_z_at_300_k_w_per_m_k": [0.848, 0.727, 0.697], "by_temperature_w_per_m_k": {"100 K": 0.429, "150 K": 0.564, "200 K": 0.653, "250 K": 0.714, "300 K": 0.758, "400 K": 0.813, "500 K": 0.844, "600 K": 0.863}}, "dielectric_response": {"method": "Perturbation theory in r²SCAN+rVV10 by our DFT code, on a shifted 2×2×2 mesh, with the ions' part from the harmonic modes at Γ. One soft mode can dominate that part in a cell.", "known_error": "These weren't themselves checked against measurements. In 356 oxide cells both constants were a median 2% above those of a method in VASP, whose static constant erred by about 25% against measured oxides. That one was 1.6 to 1.8 times too high for five of nine films with much La or Zr, and only 0.4 to 0.6 of the four highest measured constants, those of Nb₂O₅, SrTa₂O₆, LaLuO₃ and a bismuth borate.", "electronic_dielectric_constant": 3.36, "static_dielectric_constant": 10.2, "mean_born_charges_e": {"Al": 2.74, "Ge": 3.2, "In": 3.11, "O": -1.89, "Zn": 2.07}}, "run_times": ["r²SCAN+rVV10 relaxation, perturbation theory with a field and Allen–Feldman sums in our DFT code (97 atoms): 477 s on 16 vCPUs (AMD EPYC)."]}